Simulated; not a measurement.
{"formula": "La6Rh3Pt", "space_group": "P2_1/m", "property": "Bader charges", "method": {"name": "r²SCAN, with Bader's analysis of the density", "program": "our DFT code", "known_error": "In our tests on over 100 crystals, our DFT code's and VASP's mean charges of an element differed by 0.01 e in the median, and by about 0.3 e at most, in perchlorates, where our DFT code's match a calculation with all the electrons."}, "notes": ["Sites are numbered by element in the order of the structure's list, and are given only where an element's atoms differ by 0.05 e or more.", "A Bader charge is not an oxidation state: in a salt it's usually smaller, and in an alloy it also counts how the atoms share the space.", "Our own script averages the atoms' charges, and gives any maximum of the density on a bond between two like atoms of a non-metal or metalloid to those atoms.", "Electrons between the atoms, as in an electride, count as an atom's unless the density has a maximum there.", "The values leave out spin–orbit coupling."], "structure": {"cell": {"a": 12.04, "b": 4.171, "c": 12.327, "beta": 110.71}, "sites": [["La", "2e", 0.0529, 0.25, 0.3939], ["La", "2e", 0.2336, 0.25, 0.7656], ["La", "2e", 0.3995, 0.25, 0.5669], ["La", "2e", 0.4427, 0.25, 0.1038], ["La", "2e", 0.7421, 0.25, 0.7317], ["La", "2e", 0.9022, 0.25, 0.0545], ["Rh", "2e", 0.419, 0.25, 0.3394], ["Rh", "2e", 0.6683, 0.25, 0.0573], ["Rh", "2e", 0.9963, 0.25, 0.793], ["Pt", "2e", 0.8108, 0.25, 0.4351]], "relaxed_in": "r²SCAN", "starting_structure": "a calculated one from the Alexandria database"}, "values": {"mean_charges_e": {"La": 1.22, "Rh": -1.81, "Pt": -1.86}, "charges_of_unlike_sites_e": {"La1": 1.35, "La2": 1.28, "La3": 1.27, "La4": 1.22, "La5": 1.13, "La6": 1.05}, "mean_basin_volumes_Å3": {"La": 26.3, "Rh": 32.2, "Pt": 35.2}}, "ground_state": {"method": "r²SCAN", "program": "our DFT code", "energy_above_hull_meV_per_atom": 17, "magnetic_order": "none"}, "run_times": {"this_property": ["Our DFT code, r²SCAN single point with Bader charges (20 atoms, 144 k-points): 39 s on 16 vCPUs (AMD EPYC)."]}}